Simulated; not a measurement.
{"formula": "LaRuCu", "space_group": "Imma", "property": "relaxed structure and formation energy", "method": {"name": "r²SCAN", "program": "dft", "known_error": "On alloys and other crystals with few anions or none in our tests, it missed measured formation enthalpies by 0.05 eV per atom and volumes by 1.5% on average. Its competing phases and elements may have used any of our builds. Put on one zero, their energies agreed within 0.13 meV per atom in nine of ten, but about one magnetic run in fifty ended in another state."}, "notes": ["A learned potential took the relaxation's first steps, and DFT finished it. No distortion of lower symmetry was looked for, except any that an order of spins or orbitals brings, so the crystal may be unstable against one.", "The hull is built from a list of measured and predicted phases of these elements, in the same method. Most of those were relaxed by a learned potential and then loosely by DFT, which in a few left the potential's cell as it was.", "In our tests the cohesive energies of 22 transition metals missed by 0.4 eV per atom on average, and a compound carries its elements' errors in proportion.", "The states at the Fermi level are averaged over about 0.1 eV.", "The formation energy is relative to double hcp La, hcp Ru and fcc Cu.", "Our list of phases has no other structure of this formula, so none was compared."], "values": {"formation_energy_eV_per_atom": -0.178, "energy_above_hull_meV_per_atom": 7, "cohesive_energy_eV_per_atom": 4.89, "band_gap_eV": 0.0, "states_at_fermi_level_per_eV_per_atom": 0.7, "unenhanced_sommerfeld_coefficient_mJ_per_K2_per_mol_of_atoms": 1.65, "density_g_per_cm3": 9.26, "volume_Å3_per_atom": 18.14, "magnetic_order": "none", "dimensions_of_bonding": 3, "is_polar": false, "nearest_neighbours_Å": {"Cu–Cu": 2.55, "Ru–Ru": 2.67, "La–Ru": 3.05}, "neighbours": {"La": "6 Ru (4 at 3.05 and 2 at 3.27 Å), 6 Cu (4 at 3.12 and 2 at 3.27 Å) and 4 La (2 at 3.22 and 2 at 3.35 Å)", "Ru": "2 Ru at 2.67 Å, 4 Cu at 2.72 Å and 6 La (4 at 3.05 and 2 at 3.27 Å) [icosahedron]", "Cu": "2 Cu at 2.55 Å, 4 Ru at 2.72 Å and 6 La (4 at 3.12 and 2 at 3.27 Å) [icosahedron]"}, "lowest_mixture_of_other_formulas": [{"formula": "LaRu", "space_group": "P6_3/mmc", "share_of_atoms": 0.533, "formation_energy_eV_per_atom": -0.244, "structure_is_from": "OQMD"}, {"formula": "LaCu5", "space_group": "P6/mmm", "share_of_atoms": 0.4, "formation_energy_eV_per_atom": -0.137, "structure_is_from": "the Materials Project"}, {"formula": "Ru", "share_of_atoms": 0.067}], "energy_above_that_mixture_meV_per_atom": 7}, "structure": {"cell": {"a": 5.099, "b": 5.342, "c": 7.993}, "sites": [["La", "4e", 0, 0.25, 0.6268], ["Ru", "4a", 0, 0, 0], ["Cu", "4c", 0.25, 0.25, 0.25]], "relaxed_in": "r²SCAN", "before_relaxation": {"source": "a calculated one from the Alexandria database", "space_group": "Imma", "cell": {"a": 5.154, "b": 5.39, "c": 8.011}, "sites": [["La", "4e", 0, 0.25, 0.6272], ["Ru", "4a", 0, 0, 0], ["Cu", "4c", 0.25, 0.25, 0.25]]}}, "notes_on_the_results": {"notes": ["The relaxed crystal is itself among the listed phases, one from Alexandria.", "No lower state came from starting with parallel or opposed spins."]}, "run_times": {"relaxation_and_ground_state": ["The learned potential PET-MAD, first guess at the structure, which DFT may not use (6 atoms): 10 s on 4 vCPUs (Intel Xeon).", "r²SCAN single point, 10 runs: from 8 s (6 atoms, 72 k-points, spin-polarised) to 32 s (12 atoms, 150 k-points, spin-polarised, light settings) on 4 vCPUs (AMD EPYC), summing to 2.8 min.", "r²SCAN single point, 2 runs (12 atoms, 192 k-points, spin-polarised, light settings): 12 to 22 s each on 16 vCPUs (AMD EPYC).", "r²SCAN relaxation (6 atoms, 7×7×7 k-mesh, 7 steps): 22 s on 4 vCPUs (AMD EPYC).", "r²SCAN relaxation (6 atoms, 800 k-points, 5 steps): 13 s on 16 vCPUs (AMD EPYC).", "r²SCAN single point with band energies (6 atoms, 432 k-points, bands at 322 k-points): 9 s on 16 vCPUs (AMD EPYC).", "Together these used 28 vCPU-minutes."]}}